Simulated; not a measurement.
{"formula": "AgIn5S8", "space_group": "F-43m", "property": "Seebeck coefficient against doping and temperature", "of": {"carriers": "electrons"}, "method": {"name": "Boltzmann equation at a constant relaxation time, on HSE06's bands with spin–orbit coupling, as our own script fitted them to its levels and r²SCAN's", "program": "The DFT code and BoltzTraP2 26.3.1", "known_error": "In our tests on 16 doped crystals with gaps under 1 eV in r²SCAN, it missed 66 measured coefficients by 20 μV/K in the median, and nine in ten by under 70."}, "notes": ["BoltzTraP2 interpolated the bands from 124 k-points that symmetry leaves distinct, and misses further points near the edges by about 2 meV.", "Each mass is that of one parabolic band with as many electrons and the same conductivity or Seebeck coefficient. Those are of the electrons alone, and count the undoped crystal's own among them.", "While one sign of carrier conducts, the coefficient depends on how the relaxation time changes with energy, and not on its length. The second set of values has scattering in proportion to the density of states, which in doped crystals missed measurements by more, nearly always falling short, and sometimes had the wrong sign.", "The highest power factor is sought among the dopings of 10¹⁷ to 10²¹ per cm³ that give the coefficient the carriers' own sign, and leave the Fermi level within 0.5 eV of the gap.", "Doping only moves the Fermi level in the static crystal's bands, which is crude at 10²¹ per cm³. Phonon drag and polarons are left out, and whether the crystal can be so doped or so heated isn't calculated.", "The remaining notes are on the crystal's structure and ground state.", "r²SCAN puts Cu's and Ag's filled d levels too high, so such a compound's gap is typically 0.6 to 1.1 eV too narrow, and can close."], "caution": "Some of these results are doubtful; see the notes after them.", "structure": {"cell": {"a": 10.882}, "sites": [["Ag", "4a", 0, 0, 0], ["In", "4c", 0.25, 0.25, 0.25], ["In", "16e", 0.6309, 0.6309, 0.6309], ["S", "16e", 0.3839, 0.3839, 0.3839], ["S", "16e", 0.8676, 0.8676, 0.8676]], "relaxed_in": "r²SCAN", "starting_structure": "a calculated one from the Materials Project"}, "values": {"net_doping_per_cm3": [1e+18, 1e+19, 1e+20, 1e+21], "seebeck_coefficient_microvolt_per_K": {"300 K": [-238, -84, -23, null], "600 K": [-328, -149, -45, null], "900 K": [-370, -197, -67, null]}, "seebeck_coefficient_with_scattering_by_density_of_states_microvolt_per_K": {"300 K": [-190, -51, -6, null], "600 K": [-273, -102, -14, null], "900 K": [-318, -141, -23, null]}, "conductivity_over_relaxation_time_1e18_per_ohm_m_s": {"300 K": [0.2, 1.9, 13, null], "600 K": [0.19, 1.8, 13, null], "900 K": [0.19, 1.7, 13, null]}, "undoped_seebeck_coefficient_microvolt_per_K": {"600 K": -604, "900 K": -396}, "undoped_seebeck_coefficient_with_scattering_by_density_of_states_microvolt_per_K": {"600 K": -684, "900 K": -427}, "undoped_conductivity_over_relaxation_time_1e18_per_ohm_m_s": {"600 K": 0.0017, "900 K": 0.056}, "undoped_carriers_of_each_sign_per_cm3": {"600 K": 8100000000000000.0, "900 K": 3e+17}, "fermi_level_above_the_conduction_band_bottom_eV": {"300 K": [0.0, 0.12, 0.47, null], "600 K": [-0.06, 0.1, 0.46, null], "900 K": [-0.14, 0.06, 0.45, null]}, "conductivity_mass_in_electron_masses": {"300 K": [0.14, 0.15, 0.21, null], "600 K": [0.15, 0.16, 0.21, null], "900 K": [0.16, 0.17, 0.22, null]}, "seebeck_mass_in_electron_masses": {"300 K": [0.13, 0.14, 0.16, null], "600 K": [0.14, 0.14, 0.16, null], "900 K": [0.14, 0.14, 0.16, null]}, "highest_power_factor_over_relaxation_time_1e10_W_per_m_K2_s": {"300 K": 1.5, "600 K": 4.0, "900 K": 7.2}, "doping_at_that_power_factor_per_cm3": {"300 K": 4e+18, "600 K": 1e+19, "900 K": 2e+19}, "seebeck_coefficient_at_that_power_factor_microvolt_per_K": {"300 K": -136, "600 K": -134, "900 K": -136}, "gap_of_these_bands_eV": 0.95}, "ground_state": {"method": "r²SCAN", "program": "dft", "energy_above_hull_meV_per_atom": 0, "magnetic_order": "none"}, "notes_on_the_results": {"notes": ["The bands are r²SCAN's, corrected by a fit to HSE06's own levels at 33 k-points. Near the edges the fit misses a point that is left out of it by about 4 meV, on average.", "The bands have a gap of 0.95 eV, against a gap of 0.44 eV in r²SCAN with spin–orbit coupling.", "Within 0.3 eV of their bottom, the conduction bands have minima at Γ (one valley).", "The undoped crystal's own electrons and holes change the coefficient by 10 μV/K or more up to 10¹⁸ per cm³ at 900 K, and the second set's often at heavier doping and lower temperature too. Those values hang on the gap, and on giving electrons and holes the same relaxation time.", "The undoped values hang on the gap, and the coefficient above all on the assumption that electrons and holes have the same relaxation time. At 600 K they hold only for a perfect crystal, since a real one's defects can outnumber so few carriers. At 600 K the coefficient can be tens of μV/K off, since the sums count no state over 18 kT from the Fermi level. At 300 K the gap is too wide for the sums to give them.", "A null Seebeck coefficient at one doping is where the Fermi level would lie over 0.5 eV beyond the gap, which wasn't calculated.", "The remaining notes are on the crystal's structure and ground state.", "Learned potentials relaxed some other structures of this formula and put them higher, and DFT didn't calculate them, so one may still be lower."]}, "run_times": {"this_property": ["r²SCAN+SOC single point with band energies, 6 runs (14 atoms, 4×4×4 k-mesh): from 10 s (bands at 10 k-points) to 41 s (bands at 56 k-points) on 16 vCPUs, summing to 2.1 min.", "Gaussian-process model of a hybrid's correction to the bands, 3 runs: 1 s each on 4 vCPUs (AMD EPYC), summing to 3 s.", "HSE06+SOC single point with band energies, 2 runs (14 atoms, 16 k-points, light settings): 2.1 min (bands at 12 k-points) and 2.6 min (bands at 18 k-points) on 16 vCPUs (AMD EPYC).", "BoltzTraP2, band interpolation and Boltzmann transport (14 atoms, 18 bands, 124 irreducible k-points): 5 s on 4 vCPUs (AMD EPYC).", "BoltzTraP2, band interpolation and search for valleys (14 atoms, 18 bands, 124 irreducible k-points): 5 s on 4 vCPUs (AMD EPYC).", "Together these used 1.8 vCPU-hours."]}}